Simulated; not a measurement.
{"formula": "Mg2HgZnSe4", "space_group": "I-42m", "property": "point defect", "of": {"defect": "Al on Mg's site"}, "method": {"name": "r²SCAN+rVV10 supercell at one k-point, searched from several starting structures in PBEsol, corrected for its size, and set against HSE06's band edges", "program": "VASP 6.6.1, with our DFT code for the band edges and the permittivity, and pydefect 0.10.1 for the correction", "known_error": "Twenty donors' levels were 0.15 eV from measured ones on average, but the seven deeper than 0.1 eV were 0.4 off and the worst 1.4; formation energies were 0.5 eV off for Schottky and Frenkel pairs, nearly all in halides, and a like calculation of neutral oxygen vacancies was 0.8 eV off."}, "notes": ["Charges from +1 to −1 were calculated, in a supercell of 48 atoms whose images lie 11.1 Å apart. There, at one mean-value k-point, away from Γ, VASP relaxed ten defect structures with PBEsol, and then, with r²SCAN+rVV10, the best at each charge that the defect held. A relaxation stops, often at its first step in the second functional, once it is predicted to gain under 4 meV more in the first or 8 meV in the second, and that gain is counted. One that runs out of steps may have up to 50 meV left. The size correction (after Kumagai and Oba) uses a static permittivity of 9.8 to 10.1 by axis.", "Only the nearest neighbours are listed, so longer bonds may be left out.", "The remaining notes are on the crystal's structure and ground state.", "The gap in r²SCAN+rVV10 is typically 20 to 30% too narrow, by our tests.", "With spin–orbit coupling a gap in r²SCAN+rVV10 is usually too narrow, so it needn't be nearer the real one than the gap without."], "caution": "Some of these results are doubtful; see the notes after them.", "values": {"host_band_gap_eV": 2.13, "stable_charges": [1, 0], "transition_levels": [{"charges": "+1/0", "above_valence_band_eV": 2.11, "below_conduction_band_eV": 0.02, "kind": "shallow donor"}], "formation_energy_with_fermi_level_at_valence_band_top_eV": {"+1": -1.28, "0": 0.83}, "formation_energy_with_fermi_level_in_mid_gap_eV": -0.21, "growth_for_these_energies": {"favours_the_defect": "most", "chemical_potentials_from_elements_at_0_K_eV": {"Al": -1.83, "Mg": -2.44}, "in_equilibrium_with": ["the phases into which the crystal would decompose, in its place", "elemental Hg", "solid HgSe from the Materials Project", "solid MgSe from the Materials Project", "solid HgAl₂Se₄ from the Materials Project"]}}, "structure": {"cell": {"a": 5.936, "c": 11.681}, "sites": [["Mg", "4d", 0, 0.5, 0.25], ["Hg", "2a", 0, 0, 0], ["Zn", "2b", 0, 0, 0.5], ["Se", "8i", 0.2338, 0.2338, 0.3747]], "relaxed_in": "r²SCAN+rVV10", "starting_structure": "a calculated one from the Alexandria database"}, "ground_state": {"method": "r²SCAN+rVV10", "program": "our DFT code", "energy_above_hull_meV_per_atom": 29, "magnetic_order": "none"}, "notes_on_the_results": {"notes": ["Aligned by the mean electrostatic potential, HSE06's valence-band top lies 0.31 eV below r²SCAN+rVV10's, and its conduction-band bottom 0.21 eV above r²SCAN+rVV10's, whose gap is 1.61 eV with the supercell's settings. These values leave out spin–orbit coupling, which narrows the ground state's gap by 0.11 eV. Unless it is said below, a deep level stays put while those edges move, so its depth changes by that edge's shift.", "The level (+1/0) is shallow: no deeper state of its electron was found by a search that began in PBEsol, and a hydrogen-like model with a calculated band mass of 0.16 free-electron masses binds it by roughly 0.022 eV.", "At a charge of +1, it has 4 Se at 2.42 Å, where Mg had 4 Se at 2.56 Å.", "These energies put the crystal 29 meV per atom above its competing phases of other formulas, which is within the functional's error, so it is taken as level with them, which narrows the chemical potentials' range or fixes them.", "At a charge of −1 the extra electrons spread widely from each of the search's usual starting structures that settled in PBEsol, whose conduction band lies too low. So three distorted starting structures were relaxed again at a k-point where that band lies 0.41 eV higher. The lowest structure that kept those electrons localised was relaxed in r²SCAN+rVV10 at the usual k-point, and kept them there too.", "With the Fermi level at the valence-band top, the formation energy is 3.77 eV at a charge of −1. By these runs that charge is never stable, and in a larger cell the defect may not keep it.", "With the Fermi level less than 1.28 eV above the valence-band top its energy is below zero, so it would form until it had pushed the Fermi level back."]}, "run_times": {"this_property": ["Our DFT code, r²SCAN single point, 2 runs (8 atoms): 8 s (75 k-points) and 9 s (200 k-points) on 4 vCPUs (Intel Xeon 6975P-C).", "Our DFT code, r²SCAN single point with band energies, 3 runs (8 atoms): from 9 s (75 k-points, bands at 3 k-points) to 15 s (75 k-points, bands at 49 k-points) on 4 vCPUs, summing to 33 s.", "Our DFT code, HSE06 single point (8 atoms, 75 k-points): 30 s on 16 vCPUs (AMD EPYC).", "Our DFT code, r²SCAN DFPT Γ-point phonons, permittivity and Born charges with their ground state (8 atoms, 75 k-points, 7×7×7 k-mesh for the density and further k-points of its own for the field's response): 88 s on 4 vCPUs (AMD EPYC 9R45).", "pydefect, finite-size charge corrections, 17 runs: 2 to 4 s each on 4 vCPUs (AMD EPYC), summing to 46 s.", "Its runs, timed or not, include those on the perfect crystal, and any on an element, but not those behind its hull of competing phases."]}}